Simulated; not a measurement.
{"series": "abstraction by a radical, as the crystal changes (reaction: Cl(g) + H* → HCl(g); face: (111); cover of the other sites: H)", "what_changes": "the crystal", "about": "These values are gathered from the members' own records, and the series may have further members that aren't given here. A pair of members is compared in the methods that have both. The methods disagree on it if two put it in opposite orders, each by more than any stated margin, and it's otherwise too close to tell if one is within that margin. Signs are counted likewise. A percentage is null where the mean size is within the margin. Agreement between methods doesn't show that they're right.", "quantities": [{"quantity": "the largest rise on the whole way from the reactants to the products, any desorption included, in eV", "methods_and_checks": [{"for": ["Ge, at a surface Ge atom"], "about": "Plane-wave PAW DFT on slabs in the DFT code, with no zero-point terms. A learned potential proposed the structures, r²SCAN+rVV10 converged them, and any other method is a single point on those. This sort of step missed our check against measurements. Against 3 measured activation energies for an H atom to take hydrogen from silicon or diamond, with zero-point terms added and the lowest of our mechanisms for each, r²SCAN+rVV10 was off by 0.15 eV on average (131% of their mean size), and too low in each. Most of that error is diamond's, as silicon has almost no barrier. RPBE has no dispersion term, so can put a state that dispersion binds, as it does a large adsorbed molecule, far too high. The methods' agreement is therefore also counted without it."}, {"for": ["diamond, at a surface C atom"], "about": "Plane-wave PAW DFT on slabs in the DFT code, with no zero-point terms. A learned potential proposed the structures, r²SCAN+rVV10 converged them, and any other method is a single point on those. This sort of step missed our check against measurements. Against 3 measured activation energies for an H atom to take hydrogen from silicon or diamond, with zero-point terms added and the lowest of our mechanisms for each, r²SCAN+rVV10 was off by 0.15 eV on average (131% of their mean size), and too low in each. Most of that error is diamond's, as silicon has almost no barrier. RPBE has no dispersion term, so can put a state that dispersion binds, as it does a large adsorbed molecule, far too high. The methods' agreement is therefore also counted without it. A value “on a cluster” is a hybrid's on the slab, corrected to the named method on a cluster that is cut from it, and so isn't independent of that hybrid's."}], "members": [{"member": "Ge, at a surface Ge atom", "note": "Its own record lists a doubt. It counts from the gas bound at another site. One of its states has partly filled levels, and so no true spin state.", "r²SCAN+rVV10": 0.39, "HSE06-D3(BJ)": 0.45, "rev-vdW-DF2": 0.34, "RPBE": 0.31}, {"member": "diamond, at a surface C atom", "note": "No saddle was found. The program warned of one of its states in HSE06-D3(BJ).", "r²SCAN+rVV10": 1.02, "HSE06-D3(BJ)": 0.68, "rev-vdW-DF2": 1.15, "RPBE": 0.8}], "agreement": {"margin": 0.03, "all methods but RPBE": {"on_each_member's_sign": {"agree": 2, "disagree": 0}, "on_each_pair's_order": {"agree": 1, "disagree": 0}}, "all methods": {"on_each_member's_sign": {"agree": 2, "disagree": 0}, "on_each_pair's_order": {"agree": 1, "disagree": 0}}, "HSE06-D3(BJ) against r²SCAN+rVV10": {"on_each_member's_sign": {"agree": 2, "disagree": 0}, "on_each_pair's_order": {"agree": 1, "disagree": 0}, "mean_difference": -0.14, "mean_absolute_difference_as_percent_of_the_mean_size": 28.4, "mean_absolute_difference_in_changes_between_members_as_percent_of_their_mean_size": 63.5}, "rev-vdW-DF2 against r²SCAN+rVV10": {"on_each_member's_sign": {"agree": 2, "disagree": 0}, "on_each_pair's_order": {"agree": 1, "disagree": 0}, "mean_difference": 0.04, "mean_absolute_difference_as_percent_of_the_mean_size": 12.8, "mean_absolute_difference_in_changes_between_members_as_percent_of_their_mean_size": 28.6}, "RPBE against r²SCAN+rVV10": {"on_each_member's_sign": {"agree": 2, "disagree": 0}, "on_each_pair's_order": {"agree": 1, "disagree": 0}, "mean_difference": -0.15, "mean_absolute_difference_as_percent_of_the_mean_size": 21.3, "mean_absolute_difference_in_changes_between_members_as_percent_of_their_mean_size": 22.2}}}, {"quantity": "the adsorption energy, in eV", "methods_and_checks": [{"for": ["Ge, at a surface Ge atom"], "about": "Plane-wave PAW DFT on slabs in the DFT code, with no zero-point terms. A learned potential proposed the structures, r²SCAN+rVV10 converged them, and any other method is a single point on those. This sort of step missed our check against measurements. Against 3 measured activation energies for an H atom to take hydrogen from silicon or diamond, with zero-point terms added and the lowest of our mechanisms for each, r²SCAN+rVV10 was off by 0.15 eV on average (131% of their mean size), and too low in each. Most of that error is diamond's, as silicon has almost no barrier. RPBE has no dispersion term, so can put a state that dispersion binds, as it does a large adsorbed molecule, far too high. The methods' agreement is therefore also counted without it."}, {"for": ["diamond, at a surface C atom"], "about": "Plane-wave PAW DFT on slabs in the DFT code, with no zero-point terms. A learned potential proposed the structures, r²SCAN+rVV10 converged them, and any other method is a single point on those. This sort of step missed our check against measurements. Against 3 measured activation energies for an H atom to take hydrogen from silicon or diamond, with zero-point terms added and the lowest of our mechanisms for each, r²SCAN+rVV10 was off by 0.15 eV on average (131% of their mean size), and too low in each. Most of that error is diamond's, as silicon has almost no barrier. RPBE has no dispersion term, so can put a state that dispersion binds, as it does a large adsorbed molecule, far too high. The methods' agreement is therefore also counted without it. A value “on a cluster” is a hybrid's on the slab, corrected to the named method on a cluster that is cut from it, and so isn't independent of that hybrid's."}], "members": [{"member": "Ge, at a surface Ge atom", "note": "Its own record lists a doubt. One of its states has partly filled levels, and so no true spin state.", "r²SCAN+rVV10": -1.62, "HSE06-D3(BJ)": -1.39, "rev-vdW-DF2": -1.88, "RPBE": -1.43}, {"member": "diamond, at a surface C atom", "note": "The program warned of one of its states in HSE06-D3(BJ).", "r²SCAN+rVV10": -1.23, "HSE06-D3(BJ)": -0.78, "rev-vdW-DF2": -1.31, "RPBE": -1.07}], "agreement": {"margin": 0.03, "all methods but RPBE": {"on_each_member's_sign": {"agree": 2, "disagree": 0}, "on_each_pair's_order": {"agree": 1, "disagree": 0}}, "all methods": {"on_each_member's_sign": {"agree": 2, "disagree": 0}, "on_each_pair's_order": {"agree": 1, "disagree": 0}}, "HSE06-D3(BJ) against r²SCAN+rVV10": {"on_each_member's_sign": {"agree": 2, "disagree": 0}, "on_each_pair's_order": {"agree": 1, "disagree": 0}, "mean_difference": 0.34, "mean_absolute_difference_as_percent_of_the_mean_size": 23.9, "mean_absolute_difference_in_changes_between_members_as_percent_of_their_mean_size": 56.4}, "rev-vdW-DF2 against r²SCAN+rVV10": {"on_each_member's_sign": {"agree": 2, "disagree": 0}, "on_each_pair's_order": {"agree": 1, "disagree": 0}, "mean_difference": -0.17, "mean_absolute_difference_as_percent_of_the_mean_size": 11.9, "mean_absolute_difference_in_changes_between_members_as_percent_of_their_mean_size": 46.2}, "RPBE against r²SCAN+rVV10": {"on_each_member's_sign": {"agree": 2, "disagree": 0}, "on_each_pair's_order": {"agree": 1, "disagree": 0}, "mean_difference": 0.175, "mean_absolute_difference_as_percent_of_the_mean_size": 12.3, "mean_absolute_difference_in_changes_between_members_as_percent_of_their_mean_size": 7.7}}}, {"quantity": "the reaction energy, in eV", "methods_and_checks": [{"for": ["Ge, at a surface Ge atom"], "about": "Plane-wave PAW DFT on slabs in the DFT code, with no zero-point terms. A learned potential proposed the structures, r²SCAN+rVV10 converged them, and any other method is a single point on those. This sort of step missed our check against measurements. Against 3 measured activation energies for an H atom to take hydrogen from silicon or diamond, with zero-point terms added and the lowest of our mechanisms for each, r²SCAN+rVV10 was off by 0.15 eV on average (131% of their mean size), and too low in each. Most of that error is diamond's, as silicon has almost no barrier. RPBE has no dispersion term, so can put a state that dispersion binds, as it does a large adsorbed molecule, far too high. The methods' agreement is therefore also counted without it."}, {"for": ["diamond, at a surface C atom"], "about": "Plane-wave PAW DFT on slabs in the DFT code, with no zero-point terms. A learned potential proposed the structures, r²SCAN+rVV10 converged them, and any other method is a single point on those. This sort of step missed our check against measurements. Against 3 measured activation energies for an H atom to take hydrogen from silicon or diamond, with zero-point terms added and the lowest of our mechanisms for each, r²SCAN+rVV10 was off by 0.15 eV on average (131% of their mean size), and too low in each. Most of that error is diamond's, as silicon has almost no barrier. RPBE has no dispersion term, so can put a state that dispersion binds, as it does a large adsorbed molecule, far too high. The methods' agreement is therefore also counted without it. A value “on a cluster” is a hybrid's on the slab, corrected to the named method on a cluster that is cut from it, and so isn't independent of that hybrid's."}], "members": [{"member": "Ge, at a surface Ge atom", "note": "Its own record lists a doubt. One of its states has partly filled levels, and so no true spin state.", "r²SCAN+rVV10": -1.4, "HSE06-D3(BJ)": -1.19, "rev-vdW-DF2": -1.85, "RPBE": -1.84}, {"member": "diamond, at a surface C atom", "r²SCAN+rVV10": -0.21, "CCSD(T) on a cluster": 0.08, "HSE06-D3(BJ)": -0.1, "rev-vdW-DF2": -0.15, "RPBE": -0.27, "ωB97M-V on a cluster": 0.01}], "agreement": {"margin": 0.03, "all methods but RPBE and CCSD(T) on a cluster and ωB97M-V on a cluster": {"on_each_member's_sign": {"agree": 2, "disagree": 0}, "on_each_pair's_order": {"agree": 1, "disagree": 0}}, "all methods": {"on_each_member's_sign": {"agree": 1, "disagree": 1}, "on_each_pair's_order": {"agree": 1, "disagree": 0}}, "HSE06-D3(BJ) against r²SCAN+rVV10": {"on_each_member's_sign": {"agree": 2, "disagree": 0}, "on_each_pair's_order": {"agree": 1, "disagree": 0}, "mean_difference": 0.16, "mean_absolute_difference_as_percent_of_the_mean_size": 19.9, "mean_absolute_difference_in_changes_between_members_as_percent_of_their_mean_size": 8.4}, "rev-vdW-DF2 against r²SCAN+rVV10": {"on_each_member's_sign": {"agree": 2, "disagree": 0}, "on_each_pair's_order": {"agree": 1, "disagree": 0}, "mean_difference": -0.195, "mean_absolute_difference_as_percent_of_the_mean_size": 31.7, "mean_absolute_difference_in_changes_between_members_as_percent_of_their_mean_size": 42.9}, "RPBE against r²SCAN+rVV10": {"on_each_member's_sign": {"agree": 2, "disagree": 0}, "on_each_pair's_order": {"agree": 1, "disagree": 0}, "mean_difference": -0.25, "mean_absolute_difference_as_percent_of_the_mean_size": 31.1, "mean_absolute_difference_in_changes_between_members_as_percent_of_their_mean_size": 31.9}}}]}